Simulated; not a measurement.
{"formula": "C8H16Br2S2Se", "space_group": "C2/c", "property": "effective masses", "method": {"name": "r²SCAN+rVV10 without spin–orbit coupling or phonons, as the bare bands' conductivity masses, averaged over each edge's carriers at 300 K", "program": "The DFT code and BoltzTraP2 26.3.1"}, "notes": ["A carrier's mass is the harmonic mean over directions.", "The distance to the next band is the least at one k-point, among the states within 0.1 eV of the edge.", "Values are capped at 50 mₑ. A heavier mass is only rough, and the interpolation's noise can make it far too light.", "Coordinates of k are in the reciprocal axes of the conventional cell.", "The remaining notes are on the crystal's structure and ground state.", "In a crystal of molecules, the gap in r²SCAN+rVV10 was typically 35 to 45% narrower than by G₀W₀ in our tests."], "caution": "Some of these results are doubtful; see the notes after them.", "values": {"electron_mass_mₑ": 1.1, "electron_masses_by_direction_mₑ": {"at 12° from the normal to the bc plane": 0.53, "along b": 1.2, "at 12° from c": 25}, "electron_density_of_states_mass_mₑ": 2.1, "effective_density_of_conduction_states_at_300_K_per_cm3": 7.5e+19, "conduction_bottom_at": "zone-boundary point k = (1, 0, 0)", "distance_to_the_next_conduction_band_eV": 0.24, "hole_mass_mₑ": 10, "hole_masses_by_direction_mₑ": {"along c": 3.7, "normal to the bc plane": "over 50", "along b": "over 50"}, "hole_density_of_states_mass_mₑ": 10, "effective_density_of_valence_states_at_300_K_per_cm3": 8.3e+20, "valence_top_at": "Γ", "distance_to_the_next_valence_band_eV": 0.0}, "structure": {"cell": {"a": 15.807, "b": 9.274, "c": 9.285, "beta": 113.02}, "sites": [["C", "8f", 0.083, 0.3948, 0.1556], ["C", "8f", 0.1155, 0.3355, 0.0336], ["C", "8f", 0.1515, 0.3405, 0.3128], ["C", "8f", 0.1637, 0.1789, 0.2958], ["H", "8f", 0.0142, 0.3532, 0.1319], ["H", "8f", 0.0637, 0.3343, 0.9146], ["H", "8f", 0.0798, 0.5126, 0.1507], ["H", "8f", 0.1117, 0.1144, 0.3162], ["H", "8f", 0.1284, 0.3588, 0.4078], ["H", "8f", 0.1775, 0.3894, 0.0355], ["H", "8f", 0.2172, 0.3954, 0.342], ["H", "8f", 0.2318, 0.1399, 0.3703], ["Se", "4a", 0, 0, 0], ["S", "8f", 0.149, 0.1491, 0.0916], ["Br", "8f", 0.1108, 0.1911, 0.6773]], "relaxed_in": "r²SCAN+rVV10", "starting_structure": "a measured one from the Crystallography Open Database"}, "ground_state": {"method": "r²SCAN+rVV10", "program": "dft", "energy_above_hull_meV_per_atom": 35, "magnetic_order": "none"}, "notes_on_the_results": {"notes": ["Holes, whose edge lies at Γ: 3.73 mₑ along c, 81 normal to the bc plane and 160 along b, with a harmonic mean of 10.5. Their density-of-states mass, with all bands and valleys, is 10.3 mₑ. At the edge's own wavevector, the next band lies 0.18 eV lower. Among the states within 0.1 eV of the edge, that vertical distance falls to zero."], "on_the_method": {"known_error": "We have no test on crystals of molecules or on bands as narrow as its holes', whose masses depend strongly on the functional, and whose real carriers often hop as small polarons."}}, "run_times": {"this_property": ["r²SCAN+rVV10 single point with band energies, 6 runs (58 atoms, 18 k-points): from 23 s (bands at 220 k-points) to 1.9 min (bands at 320 k-points) on 16 vCPUs, summing to 5.1 min.", "BoltzTraP2, band interpolation and Boltzmann transport (58 atoms, 6 bands, 633 irreducible k-points): 15 s on 4 vCPUs (Intel Xeon).", "Together these used 82 vCPU-minutes."]}}